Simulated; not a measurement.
{"formula": "Fe3Ni2", "space_group": "Immm", "property": "plasma frequency and Fermi velocity", "method": {"name": "r²SCAN", "program": "The DFT code and BoltzTraP2 26.3.1", "known_error": "In our tests on 28 metals, its plasma frequencies missed the measured ones by 13% in the median and were mostly too high, most of all in the magnets Fe and FeSn, at 1.7 and 2.6 times the measured."}, "notes": ["BoltzTraP2 interpolated the bands from 1449 irreducible k-points. The sums over the Fermi surface are at 300 K, without spin–orbit coupling. The plasma frequency is Drude's, unscreened. All electrons are taken to have one mean free path λ, which isn't calculated. Correlations that make electrons heavier are left out.", "These are the figures of the magnetic order that is given, and can change much with that order.", "The remaining notes are on the crystal's structure and ground state.", "r²SCAN puts the magnetic metals Cr, Fe and Co too low in energy beside many of their compounds, so one that has been made can seem unstable, most of all where that element is among its competing phases.", "r²SCAN can give a metal moments that are too large, or that the real one lacks, and can choose the wrong order."], "caution": "The crystal's structure or ground state is in some doubt; see the notes after the results.", "structure": {"cell": {"a": 2.568, "b": 3.358, "c": 13.245}, "sites": [["Fe", "2a", 0, 0, 0], ["Fe", "4i", 0, 0, 0.1987], ["Ni", "4i", 0, 0, 0.4018]], "relaxed_in": "r²SCAN", "starting_structure": "a calculated one from the Alexandria database"}, "values": {"plasma_frequency_eV": 6.48, "rms_fermi_velocity_1e5_m_per_s": 5.32, "resistivity_times_mean_free_path_1e-16_ohm_m2": 9.11, "lowest_plasma_frequency_eV": 6.32, "highest_plasma_frequency_eV": 6.74, "resistivity_times_mean_free_path_along_best_axis_1e-16_ohm_m2": 7.75, "resistivity_times_mean_free_path_along_worst_axis_1e-16_ohm_m2": 10.8, "spin_polarisation_of_current_percent": 80}, "ground_state": {"method": "r²SCAN", "program": "dft", "energy_above_hull_meV_per_atom": 37, "magnetic_order": "ferromagnetic"}, "notes_on_the_results": {"notes": ["The plasma frequency is 6.74 eV along a, 6.36 along c and 6.32 along b, with a root mean square of 6.48.", "The resistivity times λ is 7.75 × 10⁻¹⁶ Ω m² along a, 9.29 along b and 10.8 along c, with a harmonic mean of 9.11.", "The mean plasma frequency is 6.14 eV for the majority spin and 2.06 eV for the minority spin, which add in squares. In these sums the two spins have 0.14 and 0.51 states per eV and atom, with root-mean-square velocities of 11.0 and 1.90 × 10⁵ m/s. With one relaxation time, the current's spin polarisation is 80%, in favour of the majority spin.", "The remaining notes are on the crystal's structure and ground state.", "Another structure of this formula, one from the Materials Project in space group P4/mmm, lies 18 meV per atom below the crystal."]}, "run_times": {"this_property": ["r²SCAN single point with band energies, 7 runs (5 atoms, 1,620 k-points, spin-polarised): from 13 s (bands at 214 k-points) to 20 s (bands at 483 k-points) on 16 vCPUs (AMD EPYC), summing to 1.8 min.", "BoltzTraP2, band interpolation and Boltzmann transport, 3 runs (5 atoms): from 24 s (11 bands, 591 irreducible k-points) to 34 s (11 bands, 1,449 irreducible k-points) on 4 vCPUs (Intel Xeon), summing to 84 s.", "Together these used 34 vCPU-minutes."]}}